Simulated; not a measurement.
{"formula": "MgTe", "space_group": "P6_3mc", "property": "an insulator's gap by self-consistent GW, with excitons in the screening", "method": {"name": "QSGW with the vertex, starting from the crystal as relaxed in r²SCAN+rVV10", "program": "VASP 6.6.1; our DFT code", "as_run": ["QSGW with the vertex, by VASP on top of our DFT code's G₀W₀, on the structure that r²SCAN+rVV10 relaxed in our DFT code, without spin–orbit coupling or phonons. Starting from HSE06, the levels and orbitals are iterated in both G and the screening, first plainly and then with the attraction between electrons and holes in the screening."], "by_quantity": ["band gap, least direct gap: QSGW with the vertex"], "in_general": "Quasiparticle self-consistent GW, with a vertex that adds the attraction between electrons and holes to its screening, and so removes most of plain QSGW's excess. A like method missed measured gaps by 0.3 eV on average over 101 crystals (Großmann and colleagues, 2025). Spin–orbit coupling and phonons, which both narrow gaps, are left out. Our DFT code calculates the first step and VASP the further cycles. Our own scripts extrapolate the first step in plane waves and k-points, add the cycles' change, corrected for their coarse mesh, and interpolate onto denser bands.", "caveats": ["The vertex's step is from 32 k-points, with 8 filled bands and 39 empty ones. The numerical error is about ±0.21 eV, its largest part from the vertex's bands and cycles."]}, "notes": ["QSGW with the vertex, by VASP on top of our DFT code's G₀W₀, on the structure that r²SCAN+rVV10 relaxed in our DFT code, without spin–orbit coupling or phonons. Starting from HSE06, the levels and orbitals are iterated in both G and the screening, first plainly and then with the attraction between electrons and holes in the screening.", "The attraction between electrons and holes makes the electrons screen more strongly, and that is what narrows the gap.", "Spin–orbit coupling on Te can narrow the gap by tenths of an eV or more where its p or d states form a band edge, above all a degenerate one."], "structure": {"cell": {"a": 4.559, "c": 7.426}, "sites": [["Mg", "2b", "1/3", "2/3", 0], ["Te", "2b", "1/3", "2/3", 0.3762]], "relaxed_in": "r²SCAN+rVV10", "starting_structure": "a measured one from the Crystallography Open Database"}, "values": {"band_gap_by_QSGW_with_the_vertex_in_eV": 4.13, "least_direct_gap_by_QSGW_with_the_vertex_in_eV": 4.13}, "notes_on_the_results": {"notes": ["Band gap by QSGW with the vertex: 4.13 eV, direct, at Γ.", "Between the two edge states HSE06 gives a gap of 3.38 eV, one step of GW from it gives 4.21, QSGW gives 4.63 and QSGW with the vertex gives 4.13."], "on_the_method": {"uncertainty_of_the_calculation": {"band gap": "0.21 eV"}}}, "run_times": {"this_calculation": ["Our DFT code, G₀W₀@HSE06 quasiparticle energies with their ground state, 2 runs (4 atoms, 330 bands, 100 eV screening cutoff): 91 s (32 k-points) and 3.4 min (4×4×4 k-mesh) on 4 vCPUs (AMD EPYC).", "Our DFT code, G₀W₀@r²SCAN quasiparticle energies with their ground state, 4 runs (4 atoms, 2×2×2 k-mesh): from 13 s (353 bands, 105 eV screening cutoff) to 3.5 min (1,299 bands, 260 eV screening cutoff) on 4 vCPUs, summing to 5.8 min.", "Our DFT code, r²SCAN+rVV10 single point with band energies (4 atoms, 75 k-points, bands at 8 k-points): 4 s on 4 vCPUs (AMD EPYC)."]}}